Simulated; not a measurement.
{"formula": "Cd3SeS2", "space_group": "Fdd2", "property": "point defect", "of": {"defect": "interstitial Se"}, "method": {"name": "r²SCAN+rVV10 supercell at one k-point, searched from several starting structures in PBEsol, corrected for its size, and set against HSE06's band edges", "program": "VASP 6.6.1, with our DFT code for the band edges and the permittivity, and pydefect 0.10.1 for the correction"}, "notes": ["Charges from +2 to −2 were calculated, in a supercell of 72 atoms whose images lie 11.9 Å apart. There, at one mean-value k-point, away from Γ, VASP relaxed 22 defect structures with PBEsol, and then, with r²SCAN+rVV10, the best at each charge that the defect held. A relaxation stops, often at its first step in the second functional, once it is predicted to gain under 4 meV more in the first or 8 meV in the second, and that gain is counted. One that runs out of steps may have up to 50 meV left. The size correction (after Kumagai and Oba) uses a static permittivity of 9.3.", "The remaining notes are on the crystal's structure and ground state.", "The gap in r²SCAN+rVV10 is typically 20 to 30% too narrow, by our tests."], "caution": "Some of these results are doubtful; see the notes after them.", "structure": {"cell": {"a": 8.391, "b": 25.18, "c": 11.857}, "sites": [["Cd", "16b", 0.0003, 0.2462, 0], ["Cd", "16b", 0.007, 0.0815, 0.5045], ["Cd", "16b", 0.0073, 0.4174, 0.5066], ["Se", "16b", 0.0007, 0.3317, 0.1283], ["S", "8a", 0, 0, 0.1292], ["S", "8a", 0, 0, 0.6293], ["S", "16b", 0.0004, 0.1656, 0.1284]], "relaxed_in": "r²SCAN+rVV10", "starting_structure": "a calculated one from the Alexandria database"}, "values": {"host_band_gap_eV": 1.89, "stable_charges": [2, 1, 0], "transition_levels": [{"charges": "+2/+1", "above_valence_band_eV": 0.4, "below_conduction_band_eV": 1.5}, {"charges": "+1/0", "above_valence_band_eV": 0.53, "below_conduction_band_eV": 1.37}], "formation_energy_with_fermi_level_at_valence_band_top_eV": {"+2": 0.78, "+1": 1.17, "0": 1.7, "-1": 4.57}, "formation_energy_with_fermi_level_in_mid_gap_eV": 1.7, "growth_for_these_energies": {"favours_the_defect": "most", "chemical_potentials_from_elements_at_0_K_eV": {"Se": 0.0}, "in_equilibrium_with": ["elemental Se"]}, "opposite_growth": {"chemical_potentials_from_elements_at_0_K_eV": {"Se": -1.45}, "in_equilibrium_with": ["elemental Cd", "solid CdSe from the Materials Project"], "adds_to_formation_energy_eV": 1.45}, "unpaired_electrons": {"+2": 0, "+1": 1, "0": 0}, "capture_of_a_carrier": {"charge_before": 1, "captures": "electron", "zero_phonon_line_eV": 1.37, "relaxation_energy_eV": 0.36, "mean_phonon_energy_meV": 25, "huang_rhys_factor": null, "classical_barrier_to_nonradiative_capture_eV": 0.7, "emission_peak_if_radiative_eV": 1.01, "emission_width_at_300_K_eV": 0.33}}, "ground_state": {"method": "r²SCAN+rVV10", "program": "our DFT code", "energy_above_hull_meV_per_atom": 5, "magnetic_order": "none"}, "notes_on_the_results": {"notes": ["Aligned by the mean electrostatic potential, HSE06's valence-band top lies 0.33 eV below r²SCAN+rVV10's, and its conduction-band bottom 0.26 eV above r²SCAN+rVV10's, whose gap is 1.31 eV with the supercell's settings. Unless it is said below, a deep level stays put while those edges move, so its depth changes by that edge's shift.", "At a charge of 0, it has 1 S at 2.23 Å and 2 Cd at 2.60 to 2.66 Å, and one S atom has moved 1.2 Å away from it. At a charge of +1, with one unpaired electron and 72% of the atoms' spin on one Se and one S, it has 1 S at 2.20 Å and 1 Cd at 2.65 Å, and one S atom has moved 1.0 Å away from it. At a charge of +2, it has 1 S at 2.26 Å and 1 Se at 2.42 Å, and one Cd atom has moved 2.0 Å away from it.", "These energies put the crystal 5 meV per atom above its competing phases of other formulas, which is within the functional's error, so it is taken as level with them, which narrows the chemical potentials' range or fixes them.", "At a charge of +1 the defect can capture an electron from the conduction-band bottom, which frees 1.37 eV. The atoms then move, by 16.1 amu^½ Å in mass-weighted distance, and give 0.36 eV to phonons, so the emission peaks at 1.01 eV. Of that relaxation, 0.10 eV is the correction for the cell's size, mostly for the ions' polarisation beyond it. The motion and its forces are only those within the cell. By the forces that set off that motion, the phonons' mean energy is 25 meV, and so the Huang–Rhys factor is 14. That makes the band 0.22 eV wide at half its height in the cold, and 0.33 eV at 300 K. The two states' parabolas cross 0.70 eV up, which is the classical barrier to capture without light. Any error in HSE06's gap passes into these energies. Stiff modes rule the phonons' mean energy, and far softer ones the atoms' motion, so that Huang–Rhys factor can't be trusted. In our tests in GaN, this method's emission peaks were 0.15 to 0.9 eV too low.", "With the Fermi level at the valence-band top, the formation energy is 7.02 eV at a charge of −2. By these runs that charge is never stable, and in a larger cell the defect may not keep it.", "The charge +1 is stable by only 0.06 eV, which is within this method's error, so it may not be stable at all. Each charge's spin was chosen at a k-point that splits degenerate levels, and in PBEsol unless another came close there, so a higher one may be the true one. Only its likeliest places were calculated, so a lower one may have been missed. At a charge of +2 it has pushed one Cd so far that it may have taken that atom's site, and left that atom as the interstitial. The two may then cost less apart. Only the nearest neighbours are listed, so longer bonds may be left out."], "on_the_method": {"known_error": "This sort of defect wasn't checked systematically, but donors' levels deeper than 0.1 eV were 0.4 eV from measured ones on average, and anion vacancies' 0.6 eV; formation energies were 0.5 eV off for Schottky and Frenkel pairs, nearly all in halides, and a like calculation of neutral oxygen vacancies was 0.8 eV off."}}, "run_times": {"this_property": ["Our DFT code, r²SCAN single point (24 atoms, 25 k-points): 76 s on 4 vCPUs (AMD EPYC).", "Our DFT code, r²SCAN single point (24 atoms, 75 k-points): 25 s on 16 vCPUs (AMD EPYC).", "Our DFT code, r²SCAN single point with band energies (24 atoms, 25 k-points, bands at 33 k-points): 31 s on 16 vCPUs (AMD EPYC).", "Our DFT code, r²SCAN single point with band energies (24 atoms, 25 k-points, bands at 4 k-points): 43 s on 4 vCPUs (AMD EPYC).", "Our DFT code, HSE06 single point (24 atoms, 32 k-points): 5.1 min on 32 vCPUs (AMD EPYC).", "Our DFT code, r²SCAN single point with band energies (24 atoms, 32 k-points, bands at 4 k-points): 32 s on 4 vCPUs (AMD EPYC).", "Our DFT code, r²SCAN DFPT Γ-point phonons, permittivity and Born charges with their ground state (24 atoms, 48 k-points, 160-point k-mesh for the density and further k-points of its own for the field's response): 8.0 min on 16 vCPUs (AMD EPYC).", "pydefect, finite-size charge corrections, 19 runs: 2 to 3 s each on 4 vCPUs (AMD EPYC), summing to 43 s.", "Its runs, timed or not, include those on the perfect crystal, and any on an element, but not those behind its hull of competing phases."]}}